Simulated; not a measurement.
{"formula": "Tl3La2UTe6", "space_group": "C2/m", "property": "band gap", "method": {"name": "HSE06, without phonons or spin–orbit coupling", "program": "dft", "known_error": "We have no test on such magnets, and in our tests on four magnetic dioxides of actinides HSE06 missed the measured gap by 0.3 eV on average."}, "notes": ["Whether the gap is direct is judged in the zone of the magnetic cell, which is twice as large as the crystal's primitive cell and folds its bands.", "Spin–orbit coupling, which is left out, splits a partly filled f shell, and may change this gap markedly.", "The remaining notes are on the crystal's structure and ground state.", "A partly filled 5f shell has several states in r²SCAN, and a calculation can end in one that is up to 0.1 eV per atom above the lowest, with another gap and another ranking of the magnetic orders.", "The ground state's moments on uranium are the spins alone, without the orbital moments that spin–orbit coupling brings. The real moments on uranium, and their order, may be quite different, or they may vanish.", "r²SCAN+rVV10 can choose the wrong magnetic order, or give one to a crystal that really has none."], "caution": "The crystal's structure or ground state is in some doubt; see the notes after the results.", "values": {"band_gap_eV": 1.35, "gap_type": "direct", "least_direct_gap_eV": 1.35, "band_gap_with_spin_orbit_eV": null}, "structure": {"cell": {"a": 7.96, "b": 13.787, "c": 8.483, "beta": 108.22}, "sites": [["Tl", "2a", 0, 0, 0], ["Tl", "4g", 0, 0.3323, 0], ["La", "4h", 0, 0.1665, 0.5], ["U", "2d", 0, 0.5, 0.5], ["Te", "4i", 0.247, 0, 0.7253], ["Te", "8j", 0.2387, 0.3358, 0.7237]], "relaxed_in": "r²SCAN+rVV10", "starting_structure": "a calculated one from the Alexandria database"}, "ground_state": {"method": "r²SCAN+rVV10", "program": "dft", "energy_above_hull_meV_per_atom": 1, "band_gap_eV": 0.82, "band_gap_with_spin_orbit_eV": 0.7, "magnetic_order": "antiferromagnetic"}, "notes_on_the_results": {"notes": ["HSE06 with spin–orbit coupling isn't set up here for magnets. The change that the coupling makes in r²SCAN+rVV10 would leave a gap of 1.22 eV, but what it does to this partly filled shell there needn't hold in HSE06.", "The remaining notes are on the crystal's structure and ground state.", "The ground state's band edges weren't searched for again with spin–orbit coupling, so its gap with that may be too wide."]}, "run_times": {"this_property": ["HSE06 single point with band energies, 2 runs (24 atoms, 8 k-points, bands at 5 k-points, spin-polarised): 25 to 41 min each on 32 vCPUs (Intel Xeon).", "PBEsol+U single point (24 atoms, 4 k-points, spin-polarised): 6.1 min on 16 vCPUs (Intel Xeon).", "PBEsol+U single point (24 atoms, 4 k-points, spin-polarised): 30 s on 4 vCPUs (Intel Xeon).", "PBEsol+U search for the lowest filling of the orbitals (24 atoms, 4 k-points, spin-polarised, light settings): 18 min on 4 vCPUs (Intel Xeon).", "Together these used 38 vCPU-hours."]}}